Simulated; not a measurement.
{"formula": "RbTaO3", "space_group": "C2/m", "property": "electric field gradients and quadrupole couplings", "method": {"name": "r²SCAN", "program": "dft", "known_error": "In our tests on 74 crystals, 83 quadrupole couplings of various elements lay typically 10% from the measured ones, and within 25% four times in five, though small ones can be far off."}, "notes": ["The gradients are for atoms at rest. Vzz is the tensor's principal value of largest size. A coupling is the size of eQVzz/h, for the isotope's tabulated quadrupole moment Q (Stone, IAEA, INDC(NDS)-0833, 2021). A site's number counts its element's sites in the structure's order.", "Spin–orbit coupling is left out, which can move the gradients at and beside Ta. In our tests it moved some heavy elements' by next to nothing, and Bi's in Bi₂Se₃ by over half.", "The remaining notes are on the crystal's structure and ground state.", "In a wide-gap oxide of Ti, V, Nb, Ta, Mo or W, the gap in r²SCAN is typically 0 to 15% below the measured edge of absorption, by our tests."], "caution": "Some of these results are doubtful; see the notes after them.", "values": {"sites": {"Rb1": {"Vzz_1e21_V_per_m2": -7.31, "asymmetry": 0.15, "Vzz_axis": "at 12° to its shortest bond (to O)", "isotope": "87Rb", "quadrupole_coupling_size_MHz": 23.6, "highest_NQR_line_MHz": 11.8}, "Rb2": {"Vzz_1e21_V_per_m2": 4.22, "asymmetry": 0.53, "Vzz_axis": "at 63° to its shortest bond (to O)", "isotope": "87Rb", "quadrupole_coupling_size_MHz": 13.6, "highest_NQR_line_MHz": 7.11}, "Ta1": {"Vzz_1e21_V_per_m2": 3.83, "asymmetry": 0.38, "isotope": "181Ta", "quadrupole_coupling_size_MHz": 293, "highest_NQR_line_MHz": 61.9}, "Ta2": {"Vzz_1e21_V_per_m2": 10.1, "asymmetry": 0.14, "isotope": "181Ta", "quadrupole_coupling_size_MHz": 775, "highest_NQR_line_MHz": 166}, "O1": {"Vzz_1e21_V_per_m2": -1.15, "asymmetry": 0.11, "isotope": "17O", "quadrupole_coupling_size_MHz": 0.712, "highest_NQR_line_MHz": 0.213}, "O2": {"Vzz_1e21_V_per_m2": -2.69, "asymmetry": 0.25, "isotope": "17O", "quadrupole_coupling_size_MHz": 1.66, "highest_NQR_line_MHz": 0.493}, "O3": {"Vzz_1e21_V_per_m2": 2.34, "asymmetry": 0.38, "isotope": "17O", "quadrupole_coupling_size_MHz": 1.45, "highest_NQR_line_MHz": 0.423}, "O4": {"Vzz_1e21_V_per_m2": 0.99, "asymmetry": 0.96, "isotope": "17O", "quadrupole_coupling_size_MHz": 0.613, "highest_NQR_line_MHz": 0.163}}}, "structure": {"cell": {"a": 9.614, "b": 8.52, "c": 8.169, "beta": 95.06}, "sites": [["Rb", "4g", 0, 0.234, 0], ["Rb", "4i", 0.3382, 0, 0.2608], ["Ta", "4h", 0, 0.1894, 0.5], ["Ta", "4i", 0.2604, 0, 0.6959], ["O", "4i", 0.1227, 0, 0.448], ["O", "4i", 0.3315, 0, 0.909], ["O", "8j", 0.1135, 0.34, 0.3977], ["O", "8j", 0.1197, 0.1672, 0.7111]], "relaxed_in": "r²SCAN", "starting_structure": "a measured one from the Crystallography Open Database"}, "ground_state": {"method": "r²SCAN", "program": "dft", "energy_above_hull_meV_per_atom": 0, "magnetic_order": "none"}, "notes_on_the_results": {"notes": ["Where the asymmetry is near 1, Vzz's sign and axis say little."]}, "run_times": {"this_property": ["r²SCAN single point with electric field gradients (20 atoms, 128 k-points): 10 s on 16 vCPUs (AMD EPYC)."]}}